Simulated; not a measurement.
{"formula": "C14H11ClN2O", "space_group": "P-1", "property": "orbital make-up of the electronic states", "method": {"name": "r²SCAN+rVV10, with Löwdin's projections of the states", "program": "our DFT code", "known_error": "In our tests on 61 crystals, our DFT code and VASP agreed within 0.05 eV on a centre and 1 point on a share nine times in ten, but another choice of orbitals often changes a share by 10 to 60% of itself, and typically moves a centre by 0.1 eV, or by 0.3 for an early metal's d and 0.7 for a metal's p."}, "notes": ["Our DFT code projects the states on free atoms' orbitals, made orthogonal by Löwdin's method, and our own script averages over energy, so counts and shares are approximate.", "A shell's centre is the mean energy of the middle 80% of its filled states, over all its element's atoms, and its marks are the means around their 10% and 90% points. Its count includes its share of the bonds, so a formally empty shell has one too.", "Energies are from the valence-band top, and states are counted down to −12 eV. A shell may have gaps between its marks, so its centre is a mean and needn't be a level. Weight in a distant band can pull a mark far out, and the centre too.", "The shares of the highest filled and the lowest empty state are means over any states that are degenerate with them. Those within 0.3 eV can differ, since a flatter band nearby can outweigh that state.", "The rest of the states lies in shells that aren't named, such as most elements' outer s, or in no orbital, as between the atoms.", "The remaining notes are on the crystal's structure and ground state.", "In a crystal of molecules, the gap in r²SCAN+rVV10 was typically 35 to 45% narrower than by G₀W₀ in our tests."], "caution": "Some of these results are doubtful; see the notes after them.", "structure": {"cell": {"a": 5.708, "b": 8.177, "c": 12.709, "alpha": 74.13, "beta": 88.62, "gamma": 85.6}, "sites": [["C", "2i", 0.0228, 0.4769, 0.3487], ["C", "2i", 0.0313, 0.3606, 0.6387], ["C", "2i", 0.1325, 0.598, 0.703], ["C", "2i", 0.2135, 0.9149, 0.871], ["C", "2i", 0.2415, 0.2713, 0.6798], ["C", "2i", 0.3051, 0.092, 0.6704], ["C", "2i", 0.308, 0.7882, 0.9602], ["C", "2i", 0.3188, 0.2262, 0.1312], ["C", "2i", 0.3447, 0.5094, 0.7428], ["C", "2i", 0.3556, 0.9649, 0.7805], ["C", "2i", 0.398, 0.3466, 0.7318], ["C", "2i", 0.4113, 0.102, 0.2209], ["C", "2i", 0.4507, 0.9213, 0.3823], ["C", "2i", 0.4622, 0.2811, 0.0399], ["H", "2i", -0.0062, 0.0096, 0.6432], ["H", "2i", 0.0358, 0.9704, 0.8738], ["H", "2i", 0.0895, 0.6953, 0.4036], ["H", "2i", 0.0897, 0.7249, 0.7116], ["H", "2i", 0.1885, 0.4089, 0.3793], ["H", "2i", 0.141, 0.2826, 0.1313], ["H", "2i", 0.2742, 0.8672, 0.5267], ["H", "2i", 0.3942, 0.3781, 0.969], ["H", "2i", 0.4678, 0.567, 0.783], ["H", "2i", 0.4379, 0.7226, 0.2357], ["H", "2i", 0.4539, 0.2404, 0.4732], ["O", "2i", 0.1467, 0.0384, 0.6045], ["N", "2i", 0.2959, 0.0289, 0.3202], ["N", "2i", 0.409, 0.828, 0.4834], ["Cl", "2i", 0.1305, 0.712, 0.0739]], "relaxed_in": "r²SCAN+rVV10", "starting_structure": "a measured one from the Crystallography Open Database"}, "values": {"filled_shells": {"C 2p": {"electrons_per_atom": 2.7, "centre_eV": -5.02, "lower_mark_eV": -9.6, "upper_mark_eV": -1.2}, "H 1s": {"electrons_per_atom": 0.6, "centre_eV": -6.41, "lower_mark_eV": -10.2, "upper_mark_eV": -3.4}, "O 2p": {"electrons_per_atom": 4.7, "centre_eV": -4.3, "lower_mark_eV": -8.9, "upper_mark_eV": -1.7}, "N 2p": {"electrons_per_atom": 3.8, "centre_eV": -5.22, "lower_mark_eV": -9.9, "upper_mark_eV": -1.1}, "Cl 3p": {"electrons_per_atom": 5.1, "centre_eV": -3.37, "lower_mark_eV": -6.7, "upper_mark_eV": -1.7}}, "shares_within_0.3_eV_of_the_valence_band_top_percent": {"C 2p": 58, "N 2p": 30, "Cl 3p": 11, "O 2p": 1, "the rest": 1}, "shares_within_0.3_eV_of_the_conduction_band_bottom_percent": {"C 2p": 73, "N 2p": 13, "O 2p": 3, "H 1s": 1, "Cl 3p": 1, "the rest": 8}, "shares_of_the_highest_filled_state_percent": {"C 2p": 58, "N 2p": 29, "Cl 3p": 11, "O 2p": 1, "the rest": 1}, "shares_of_the_lowest_empty_state_percent": {"C 2p": 74, "N 2p": 12, "O 2p": 4, "H 1s": 1, "Cl 3p": 1, "the rest": 9}}, "ground_state": {"method": "r²SCAN+rVV10", "program": "our DFT code", "energy_above_hull_meV_per_atom": 247, "magnetic_order": "none"}, "notes_on_the_results": {"notes": ["What a shell has below the lowest energy that is counted, as in the 2s bands of N, O and F, is left out, so its count can be short. That limit may run through a band here, so the marks and centres of H 1s may depend on it."]}, "run_times": {"this_property": ["Our DFT code, r²SCAN+rVV10 single point with density of states (58 atoms, 60 k-points, 350-point k-mesh for the density of states): 2.1 min on 16 vCPUs (AMD EPYC)."]}}